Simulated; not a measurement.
{"formula": "C10H6Cl6HgN2", "space_group": "P-4b2", "property": "relaxed structure and formation energy", "method": {"name": "r²SCAN+rVV10", "program": "dft", "known_error": "On molecular and organic crystals with hydrogen in our tests, none with a Hubbard U, it put 14 formation energies 0.1 eV per atom below their measured enthalpies, and made volumes 5% too small, on average. Its competing phases and elements may have used any of our builds. Put on one zero, their energies agreed within 0.13 meV per atom in nine of ten, but about one magnetic run in fifty ended in another state."}, "notes": ["A learned potential took the relaxation's first steps, and DFT finished it. No distortion of lower symmetry was looked for, except any that an order of spins or orbitals brings, so the crystal may be unstable against one.", "The values with spin–orbit coupling rest on a further run, with no atom moved. All the others leave it out.", "The hull is built from a list of measured and predicted phases of these elements, in the same method. Most of those were relaxed by a learned potential and then loosely by DFT, which in a few left the potential's cell as it was.", "The formation energy leaves out zero-point energy, which matters with so much hydrogen.", "An organic compound can lie far above the hull and still keep, since its bonds change only over high barriers.", "The groups are judged by their atoms' distances, and leave out bonds to metals.", "A label such as C1 counts that element's sites, in the structure's order.", "Our list of phases has no other structure of this formula, so none was compared.", "The gap in r²SCAN+rVV10 is typically 20 to 30% too narrow, by our tests."], "values": {"formation_energy_eV_per_atom": -0.156, "energy_above_hull_meV_per_atom": 241, "cohesive_energy_eV_per_atom": 4.53, "band_gap_eV": 3.19, "gap_is_direct": false, "least_direct_gap_eV": 3.37, "density_g_per_cm3": 2.55, "volume_Å3_per_atom": 14.78, "magnetic_order": "none", "formation_energy_with_spin_orbit_eV_per_atom": -0.154, "band_gap_with_spin_orbit_eV": 3.14, "least_direct_gap_with_spin_orbit_eV": 3.32, "covalent_groups_of_non_metals_per_formula_unit": {"C5H3Cl2N": 2}, "dimensions_of_bonding": 1, "is_polar": false, "nearest_neighbours_Å": {"C–H": 1.08, "C–N": 1.33, "C–C": 1.39, "C–Cl": 1.73, "Hg–N": 2.38, "H–Cl": 2.59}, "neighbours": {"Hg": "2 N at 2.38 Å (180° apart) and 4 Cl at 2.68 Å [HgN₂Cl₄ octahedron]", "C1": "1 H at 1.08 Å and 2 C at 1.39 Å (C–C–C 117°)", "C2": "1 H at 1.08 Å, 1 N at 1.33 Å and 1 C at 1.39 Å (N–C–C 120°)", "C3": "2 C at 1.39 Å (120° apart) and 1 Cl at 1.73 Å", "N": "2 C at 1.33 Å (121° apart) and 1 Hg at 2.38 Å", "H1 and H2": "1 C at 1.08 Å", "Cl1": "2 H at 2.59 Å (bonded to other atoms) and 2 Hg at 2.68 Å (Hg–Cl–Hg 89°)", "Cl2": "1 C at 1.73 Å"}, "shortest_distances_of_other_pairs_Å": {"Hg–Hg": 3.77}, "lowest_mixture_of_other_formulas": [{"formula": "C", "share_of_atoms": 0.367}, {"formula": "NH4Cl", "space_group": "P-43m", "share_of_atoms": 0.36, "formation_energy_eV_per_atom": -0.706, "structure_is_from": "the Materials Project"}, {"formula": "C2Cl6", "space_group": "Pnma", "share_of_atoms": 0.133, "formation_energy_eV_per_atom": -0.301, "structure_is_from": "the Materials Project"}, {"formula": "HgCl2", "space_group": "Pnma", "share_of_atoms": 0.12, "formation_energy_eV_per_atom": -0.845, "structure_is_from": "the Materials Project"}, {"formula": "N2", "space_group": "P4_2/mnm", "share_of_atoms": 0.02, "formation_energy_eV_per_atom": -0.047, "structure_is_from": "the Materials Project"}], "energy_above_that_mixture_meV_per_atom": 241}, "structure": {"cell": {"a": 13.996, "c": 3.772}, "sites": [["Hg", "2c", 0, 0.5, 0], ["C", "4g", 0.2403, 0.7403, 0], ["C", "8i", 0.0983, 0.292, 0.1089], ["C", "8i", 0.1673, 0.2208, 0.1125], ["N", "4g", 0.38, 0.88, 0], ["H", "4g", 0.1857, 0.6857, 0], ["H", "8i", 0.0256, 0.2792, 0.1963], ["Cl", "4h", 0.0962, 0.5962, 0.5], ["Cl", "8i", 0.1079, 0.8631, 0.7416]], "relaxed_in": "r²SCAN+rVV10", "before_relaxation": {"source": "a measured one from the Crystallography Open Database", "space_group": "P-4b2", "cell": {"a": 14.144, "c": 3.815}, "sites": [["Hg", "2c", 0, 0.5, 0], ["C", "4g", 0.2419, 0.7419, 0], ["C", "8i", 0.0989, 0.2921, 0.1034], ["C", "8i", 0.1656, 0.2231, 0.106], ["N", "4g", 0.3805, 0.8805, 0], ["H", "4g", 0.1929, 0.6929, 0], ["H", "8i", 0.0343, 0.277, 0.1785], ["Cl", "4h", 0.0925, 0.5925, 0.5], ["Cl", "8i", 0.1106, 0.8642, 0.7585]]}}, "measured": ["Measured at an unlisted temperature: a = 14.144 Å and c = 3.815 Å (Hu et al., CrystEngComm, 2007; COD 7202777). The relaxed volume is 3.2% smaller. In the measured cell, the relaxed fractional coordinates put every atom but H within 0.08 Å of its measured place, and every H within 0.15 Å. A measured place of H is often rough, above all where it was found with X-rays, which hardly see H and put it too near the atom that it is bonded to."], "notes_on_the_results": {"notes": ["Through its 2 N and 4 Cl, Hg shares edges with 2 Hg. That count leaves out C.", "The strongest bonds, judged by their lengths, form chains, and the shortest contact between those is H–Cl at 2.59 Å. Between atoms other than H it is C–Cl at 3.42 Å.", "The formation energy is relative to solid Hg, graphite, N₂ molecules, H₂ molecules and Cl₂ molecules.", "No moments survive from a start with parallel spins.", "The band gap is indirect, from X to Z. The least direct gap lies at Z."]}, "run_times": {"relaxation_and_ground_state": ["The learned potential PET-MAD, first guess at the structure, which DFT may not use (50 atoms): 22 s on 4 vCPUs (AMD EPYC).", "r²SCAN+rVV10 single point (50 atoms, 12 k-points, spin-polarised): 18 s on 16 vCPUs (AMD EPYC).", "r²SCAN+rVV10 single point (50 atoms, 8 k-points): 31 s on 4 vCPUs (AMD EPYC).", "r²SCAN+rVV10 relaxation, 2 runs (50 atoms): 29 s (56 k-points, 2 steps) and 39 s (12 k-points, 11 steps) on 16 vCPUs (AMD EPYC).", "r²SCAN+rVV10 single point with band energies, 2 runs (50 atoms, 12 k-points): 30 s (bands at 27 k-points) and 48 s (bands at 53 k-points) on 16 vCPUs (AMD EPYC).", "r²SCAN+rVV10+SOC single point with band energies (50 atoms, 8 k-points, bands at 12 k-points): 45 s on 16 vCPUs (AMD EPYC).", "Together these used 59 vCPU-minutes."]}}